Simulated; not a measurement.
{"formula": "Ti2Sn3", "space_group": "Cmce", "property": "surface energy and work function", "of": {"face": "(1 0 1)", "termination": "2 Sn, with Ti at 0.12 Å beneath it as cut"}, "method": {"name": "r²SCAN on a slab", "program": "dft", "known_error": "In our r²SCAN tests, work functions were 0.2 eV too low on average and up to 0.7 (37 faces of 16 crystals), and five elements' mean surface energies within 21% of measurement; compounds' are untested."}, "notes": ["The surface stress is rough: in our test on one face of a metal, it went from 0.8 to 1.9 N/m with the mesh and the thickness.", "The slab is bare and stoichiometric. A learned potential (PET-OMat) chose its cut and starting positions, from which r²SCAN relaxed it. A reconstruction may have been missed, and no other thickness was tried.", "The values leave out spin–orbit coupling."], "values": {"surface_energy_J_per_m2": 1.06, "work_function_eV": 4.31, "tensile_surface_stress_averaged_over_directions_N_per_m": 1.6, "outer_atoms_move_out_from_slab_middle_A": {"Sn": {"least": -0.12, "greatest": 0.03}}}, "structure": {"cell": {"a": 5.966, "b": 19.99, "c": 7.022}, "sites": [["Ti", "8e", 0.25, 0.1631, 0.25], ["Ti", "8f", 0, 0.0807, 0.5472], ["Sn", "8e", 0.25, 0.0202, 0.25], ["Sn", "8f", 0, 0.1213, 0.9263], ["Sn", "8f", 0, 0.2244, 0.5713]], "relaxed_in": "r²SCAN", "starting_structure": "a measured one from the Crystallography Open Database", "slab": {"atoms": 100, "thickness_A": 11.4, "surface_cell": {"a": 9.21, "b": 19.99, "gamma": 90.0}}}, "ground_state": {"method": "r²SCAN", "program": "dft", "energy_above_hull_meV_per_atom": 0, "magnetic_order": "none"}, "notes_on_the_results": {"notes": ["The cut breaks 19.5 Sn–Sn (2.98 to 3.66 Å), 17.4 Ti–Sn (2.78 to 3.10 Å) and 4.3 Ti–Ti (2.98 to 3.05 Å) bonds per nm², for the two new faces together."]}, "run_times": {"this_property": ["The learned potential PET-OMat, first guess at the structure, which DFT may not use (20 atoms): 11 s on 4 vCPUs (AMD EPYC).", "The learned potential PET-OMat, screening and relaxations of candidate slabs, 4 runs (at most 112 atoms): from 42 s (1 face) to 3.3 min (15 faces) on 16 vCPUs (AMD EPYC), summing to 5.7 min.", "r²SCAN relaxation in a fixed cell, 4 runs (cell with vacuum): from 63 s (40 atoms, 42 k-points, 5 steps) to 4.7 min (80 atoms, 12 k-points, 6 steps) on 16 vCPUs (AMD EPYC), summing to 13 min.", "r²SCAN single point, 7 runs: from 51 s (40 atoms, 80 k-points, cell with vacuum) to 7.8 min (80 atoms, 24 k-points, cell with vacuum) on 16 vCPUs, summing to 19 min.", "Together these used 10 vCPU-hours.", "These runs were for 4 cuts of its faces together."]}}